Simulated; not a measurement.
{"formula": "Cu3P", "space_group": "P-3m1", "property": "band gap", "method": {"name": "HSE06, without phonons or spin–orbit coupling", "program": "dft", "known_error": "In our tests HSE06 closed several narrow gaps, of up to 0.3 eV, and an optical one of 0.75 eV. A zero can also be false where the real crystal has a lower symmetry."}, "notes": ["The remaining notes are on the crystal's structure and ground state.", "A real form can lie above another if it is made at high pressure or temperature. DFT can also misrank two forms, as r²SCAN puts rutile above anatase, and hcp Co above bcc."], "caution": "The crystal's structure or ground state is in some doubt; see the notes after the results.", "structure": {"cell": {"a": 4.023, "c": 7.107}, "sites": [["Cu", "2c", 0, 0, 0.2092], ["Cu", "2d", "1/3", "2/3", 0.0575], ["Cu", "2d", "1/3", "2/3", 0.4082], ["P", "2d", "1/3", "2/3", 0.7336]], "relaxed_in": "r²SCAN", "starting_structure": "a calculated one from the Materials Project"}, "values": {"band_gap_eV": 0.0}, "ground_state": {"method": "r²SCAN", "program": "dft", "energy_above_hull_meV_per_atom": 83, "band_gap_eV": 0.0, "magnetic_order": "none"}, "notes_on_the_results": {"notes": ["The remaining notes are on the crystal's structure and ground state.", "Another structure of this formula, one built by analogy with a form of Cu₃As, in space group I-43d, lies 72 meV per atom below the crystal."]}, "run_times": {"this_property": ["HSE06 single point with band energies (8 atoms, 196 k-points, bands at 3 k-points): 63 s on 16 vCPUs (AMD EPYC)."]}}